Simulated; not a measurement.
{"material": "Nb(110) on B-ended ReB₂(0001) (rhenium diboride structure)", "family": "metal films on ceramics with which they would react", "design": {"metal": "Nb(110)", "substrate": "ReB2(0001):B"}, "interface": "Nb(110) on B-ended ReB₂(0001) (rhenium diboride structure)", "metal_structure": "bcc", "model": "A clean film on a clean face, at 0 K. It is strained to a common cell with at least six of its atoms to a layer, and never to a smaller one or a multiple of that, even where the two lattices match, so it usually meets the face at many different sites. The work of adhesion is the work to part them, or twice the metal's surface energy if that is less. The contact angle follows from it by the Young–Dupré equation.", "method": "r²SCAN+rVV10 with PAW at 450 eV, in the DFT code. The learned potential PET-MAD searched for the face's reconstruction and the film's placing, and DFT relaxed the lowest that it found, with the ceramic's lower half held and the film's outer layers rigid. There is no dipole correction. Each material's crystal and surface energy, and an insulator's band edges, were calculated once beforehand, and aren't among this design's timed runs.", "check_against_measurements": {"summary": "This method failed its check. On 45 pairs that would react, changes in the work of adhesion were 1.3 J/m² from those of liquid drops, mostly read at second hand, where 0.45 was allowed and predicting none gives 0.94. Under half of the large changes had the right sign. The drops' works were divided by 0.78, for temperature. A real drop lies on the products of its reaction, while this film lies on the unreacted crystal. The angle was not scored, and the height and any barrier are unchecked.", "properties": {}}, "warnings": ["This face's ending names its highest atoms, or an ionic crystal's highest cation, which needn't make up its whole outer plane."], "work_of_adhesion_J_per_m2": 4.73, "work_to_part_J_per_m2": 4.73, "work_to_part_before_sides_relax_J_per_m2": 5.45, "work_to_part_by_PET_MAD_J_per_m2": 4.44, "given_back_as_sides_relax_J_per_m2": {"film": 0.31, "ceramic": 0.41}, "contact_angle_degrees": 25, "metal_surface_energy_J_per_m2": 2.48, "ceramic_surface_energy_mean_of_both_faces_J_per_m2": 4.27, "first_layer_above_highest_ceramic_atom_angstrom": 1.64, "first_layer_to_nearest_ceramic_atom": {"Nb–Re": {"least_angstrom": 3.4, "mean_angstrom": 3.81, "film_atoms": 11, "film_atoms_near_the_least": 4, "near_means_within_angstrom": 0.35}, "Nb–B": {"least_angstrom": 2.26, "mean_angstrom": 2.29, "film_atoms": 11, "film_atoms_near_the_least": 11, "near_means_within_angstrom": 0.35}}, "in_the_top_angstrom_of_a_cell_of_the_bare_face": "2 B", "area_angstrom2": 87.2, "film_principal_strains": [0.0494, -0.0159], "angle_as_laid_between_film_shortest_in_plane_bond_and_face_shortest_repeat_degrees": 13.9, "k_mesh": [3, 3, 1], "crystals": ["ReB₂ is indexed in P63/mmc, with a = 2.897 Å, c = 7.457 Å, as DFT relaxed it. It started from the Crystallography Open Database's entry 2310090, which PET-MAD relaxed first."], "structure_relaxed_by_PET_MAD": {"cell_angstrom": [[4.346, -7.527, 0.0], [8.692, 5.018, 0.0], [0.0, 0.0, 32.816]], "elements": ["Re", "Re", "Re", "Re", "Re", "Re", "Re", "Re", "Re", "Re", "Re", "Re", "B", "B", "B", "B", "B", "B", "B", "B", "B", "B", "B", "B", "B", "B", "B", "B", "B", "B", "B", "B", "B", "B", "B", "B", "Re", "Re", "Re", "Re", "Re", "Re", "Re", "Re", "Re", "Re", "Re", "Re", "B", "B", "B", "B", "B", "B", "B", "B", "B", "B", "B", "B", "B", "B", "B", "B", "B", "B", "B", "B", "B", "B", "B", "B", "Re", "Re", "Re", "Re", "Re", "Re", "Re", "Re", "Re", "Re", "Re", "Re", "B", "B", "B", "B", "B", "B", "B", "B", "B", "B", "B", "B", "B", "B", "B", "B", "B", "B", "B", "B", "B", "B", "B", "B", "Re", "Re", "Re", "Re", "Re", "Re", "Re", "Re", "Re", "Re", "Re", "Re", "B", "B", "B", "B", "B", "B", "B", "B", "B", "B", "B", "B", "B", "B", "B", "B", "B", "B", "B", "B", "B", "B", "B", "B", "Nb", "Nb", "Nb", "Nb", "Nb", "Nb", "Nb", "Nb", "Nb", "Nb", "Nb", "Nb", "Nb", "Nb", "Nb", "Nb", "Nb", "Nb", "Nb", "Nb", "Nb", "Nb", "Nb", "Nb", "Nb", "Nb", "Nb", "Nb", "Nb", "Nb", "Nb", "Nb", "Nb", "Nb", "Nb", "Nb", "Nb", "Nb", "Nb", "Nb", "Nb", "Nb", "Nb", "Nb"], "positions_angstrom": [[4.346, -4.182, 5.5], [10.14, 0.836, 5.5], [8.692, -1.673, 5.5], [5.794, -1.673, 5.5], [2.897, -1.673, 5.5], [8.692, 3.346, 5.5], [7.243, 0.836, 5.5], [4.346, 0.836, 5.5], [1.448, 0.836, 5.5], [11.589, -1.673, 5.5], [5.794, 3.346, 5.5], [7.243, -4.182, 5.5], [2.897, -3.345, 6.897], [8.692, 1.673, 6.897], [7.243, -0.836, 6.897], [4.346, -0.836, 6.897], [1.449, -0.836, 6.897], [11.589, -3.345, 6.897], [5.794, 1.673, 6.897], [7.243, -5.854, 6.897], [4.346, -5.854, 6.897], [10.14, -0.836, 6.897], [8.692, -3.345, 6.897], [5.794, -3.345, 6.897], [4.346, -4.182, 7.626], [10.14, 0.836, 7.626], [8.692, -1.673, 7.626], [5.794, -1.673, 7.626], [2.897, -1.673, 7.626], [8.692, 3.346, 7.626], [7.243, 0.836, 7.626], [4.346, 0.836, 7.626], [1.448, 0.836, 7.626], [11.589, -1.673, 7.626], [5.794, 3.346, 7.626], [7.243, -4.182, 7.626], [2.897, -3.345, 9.138], [8.692, 1.673, 9.138], [7.243, -0.836, 9.138], [4.346, -0.836, 9.138], [1.449, -0.836, 9.138], [11.589, -3.345, 9.138], [5.794, 1.673, 9.138], [7.243, -5.854, 9.138], [4.346, -5.854, 9.138], [10.14, -0.836, 9.138], [8.692, -3.345, 9.138], [5.794, -3.345, 9.138], [4.346, -4.182, 10.646], [10.14, 0.836, 10.646], [8.692, -1.673, 10.646], [5.794, -1.673, 10.646], [2.897, -1.673, 10.646], [8.692, 3.346, 10.646], [7.243, 0.836, 10.646], [4.346, 0.836, 10.646], [1.449, 0.836, 10.646], [11.589, -1.673, 10.646], [5.794, 3.346, 10.646], [7.243, -4.182, 10.646], [2.897, -3.345, 11.371], [8.692, 1.673, 11.371], [7.243, -0.836, 11.371], [4.346, -0.836, 11.371], [1.449, -0.836, 11.371], [7.243, 4.182, 11.371], [5.794, 1.673, 11.371], [2.897, 1.673, 11.371], [4.346, -5.854, 11.371], [10.14, -0.836, 11.371], [8.692, -3.345, 11.371], [5.794, -3.345, 11.371], [4.345, -4.184, 12.9], [10.146, 0.836, 12.892], [8.695, -1.672, 12.884], [5.794, -1.676, 12.891], [2.901, -1.676, 12.895], [8.693, 3.345, 12.885], [7.246, 0.835, 12.88], [4.347, 0.833, 12.888], [1.446, 0.836, 12.889], [11.59, -1.672, 12.893], [5.797, 3.346, 12.883], [7.241, -4.182, 12.887], [2.9, -3.349, 14.411], [8.695, 1.669, 14.379], [7.243, -0.838, 14.378], [4.349, -0.841, 14.401], [1.448, -0.84, 14.382], [7.243, 4.182, 14.393], [5.799, 1.672, 14.378], [2.894, 1.67, 14.382], [4.338, -5.857, 14.402], [10.142, -0.835, 14.396], [8.693, -3.346, 14.376], [5.789, -3.351, 14.404], [4.343, -4.194, 15.116], [10.147, 0.834, 15.109], [8.697, -1.665, 15.084], [5.796, -1.681, 15.097], [2.904, -1.682, 15.11], [8.685, 3.338, 15.087], [7.252, 0.838, 15.074], [4.354, 0.831, 15.098], [1.43, 0.836, 15.089], [11.585, -1.677, 15.114], [5.806, 3.342, 15.081], [7.234, -4.18, 15.082], [2.907, -3.36, 16.646], [8.706, 1.668, 16.59], [7.218, -0.822, 16.586], [4.364, -0.851, 16.624], [1.452, -0.847, 16.588], [11.591, -3.34, 16.61], [5.795, 1.669, 16.584], [7.226, -5.859, 16.586], [4.33, -5.848, 16.637], [10.16, -0.844, 16.615], [8.695, -3.343, 16.578], [5.781, -3.352, 16.638], [2.86, -5.001, 18.426], [8.595, 0.026, 18.548], [7.29, -2.579, 18.209], [4.429, -2.456, 18.388], [1.473, -2.489, 18.284], [7.264, 2.575, 18.55], [5.862, 0.042, 18.319], [2.882, 0.025, 18.108], [4.297, -7.612, 18.438], [10.029, -2.485, 18.294], [8.725, -5.074, 18.084], [5.814, -5.066, 18.288], [10.088, 0.836, 18.245], [7.252, 0.927, 18.113], [5.901, -1.656, 18.292], [2.931, -1.622, 18.29], [8.715, 3.319, 18.082], [10.107, -4.174, 18.257], [4.339, 0.815, 18.431], [5.748, -6.735, 18.192], [11.52, -1.7, 18.315], [8.638, -1.62, 18.089], [7.305, -4.261, 18.253], [4.352, -4.173, 18.356], [15.511, -2.136, 20.302], [18.031, -3.278, 20.292], [13.44, -4.306, 20.319], [16.05, -5.541, 20.147], [19.08, -6.17, 20.106], [17.433, -0.059, 20.294], [11.531, -6.463, 20.359], [14.363, -7.585, 20.434], [12.956, -0.954, 20.068], [12.479, -9.412, 20.314], [10.905, -3.202, 20.288], [15.071, -0.522, 22.614], [17.817, -1.732, 22.688], [13.142, -2.616, 22.657], [15.854, -3.822, 22.656], [18.613, -4.917, 22.646], [8.364, -3.557, 22.676], [11.144, -4.722, 22.697], [13.914, -5.895, 22.695], [16.702, -6.99, 22.616], [11.924, -7.932, 22.72], [14.74, -9.102, 22.72], [15.484, -2.205, 24.986], [18.25, -3.346, 24.986], [13.508, -4.258, 24.986], [16.274, -5.398, 24.986], [19.04, -6.539, 24.986], [17.459, -0.152, 24.986], [11.533, -6.311, 24.986], [14.299, -7.451, 24.986], [12.718, -1.065, 24.986], [12.323, -9.504, 24.986], [10.743, -3.118, 24.986], [15.089, -0.608, 27.316], [17.854, -1.749, 27.316], [13.113, -2.661, 27.316], [15.879, -3.802, 27.316], [18.644, -4.942, 27.316], [8.372, -3.574, 27.316], [11.138, -4.714, 27.316], [13.904, -5.855, 27.316], [16.669, -6.995, 27.316], [11.928, -7.908, 27.316], [14.694, -9.048, 27.316]]}, "structure_relaxed_by_DFT": {"cell_angstrom": [[4.346, -7.527, 0.0], [8.692, 5.018, 0.0], [0.0, 0.0, 32.816]], "elements": ["Re", "Re", "Re", "Re", "Re", "Re", "Re", "Re", "Re", "Re", "Re", "Re", "B", "B", "B", "B", "B", "B", "B", "B", "B", "B", "B", "B", "B", "B", "B", "B", "B", "B", "B", "B", "B", "B", "B", "B", "Re", "Re", "Re", "Re", "Re", "Re", "Re", "Re", "Re", "Re", "Re", "Re", "B", "B", "B", "B", "B", "B", "B", "B", "B", "B", "B", "B", "B", "B", "B", "B", "B", "B", "B", "B", "B", "B", "B", "B", "Re", "Re", "Re", "Re", "Re", "Re", "Re", "Re", "Re", "Re", "Re", "Re", "B", "B", "B", "B", "B", "B", "B", "B", "B", "B", "B", "B", "B", "B", "B", "B", "B", "B", "B", "B", "B", "B", "B", "B", "Re", "Re", "Re", "Re", "Re", "Re", "Re", "Re", "Re", "Re", "Re", "Re", "B", "B", "B", "B", "B", "B", "B", "B", "B", "B", "B", "B", "B", "B", "B", "B", "B", "B", "B", "B", "B", "B", "B", "B", "Nb", "Nb", "Nb", "Nb", "Nb", "Nb", "Nb", "Nb", "Nb", "Nb", "Nb", "Nb", "Nb", "Nb", "Nb", "Nb", "Nb", "Nb", "Nb", "Nb", "Nb", "Nb", "Nb", "Nb", "Nb", "Nb", "Nb", "Nb", "Nb", "Nb", "Nb", "Nb", "Nb", "Nb", "Nb", "Nb", "Nb", "Nb", "Nb", "Nb", "Nb", "Nb", "Nb", "Nb"], "positions_angstrom": [[4.346, -4.182, 5.5], [10.14, 0.836, 5.5], [8.692, -1.673, 5.5], [5.794, -1.673, 5.5], [2.897, -1.673, 5.5], [8.692, 3.346, 5.5], [7.243, 0.836, 5.5], [4.346, 0.836, 5.5], [1.448, 0.836, 5.5], [11.589, -1.673, 5.5], [5.794, 3.346, 5.5], [7.243, -4.182, 5.5], [2.897, -3.345, 6.897], [8.692, 1.673, 6.897], [7.243, -0.836, 6.897], [4.346, -0.836, 6.897], [1.449, -0.836, 6.897], [11.589, -3.345, 6.897], [5.794, 1.673, 6.897], [7.243, -5.854, 6.897], [4.346, -5.854, 6.897], [10.14, -0.836, 6.897], [8.692, -3.345, 6.897], [5.794, -3.345, 6.897], [4.346, -4.182, 7.626], [10.14, 0.836, 7.626], [8.692, -1.673, 7.626], [5.794, -1.673, 7.626], [2.897, -1.673, 7.626], [8.692, 3.346, 7.626], [7.243, 0.836, 7.626], [4.346, 0.836, 7.626], [1.448, 0.836, 7.626], [11.589, -1.673, 7.626], [5.794, 3.346, 7.626], [7.243, -4.182, 7.626], [2.897, -3.345, 9.138], [8.692, 1.673, 9.138], [7.243, -0.836, 9.138], [4.346, -0.836, 9.138], [1.449, -0.836, 9.138], [11.589, -3.345, 9.138], [5.794, 1.673, 9.138], [7.243, -5.854, 9.138], [4.346, -5.854, 9.138], [10.14, -0.836, 9.138], [8.692, -3.345, 9.138], [5.794, -3.345, 9.138], [4.346, -4.182, 10.646], [10.14, 0.836, 10.646], [8.692, -1.673, 10.646], [5.794, -1.673, 10.646], [2.897, -1.673, 10.646], [8.692, 3.346, 10.646], [7.243, 0.836, 10.646], [4.346, 0.836, 10.646], [1.449, 0.836, 10.646], [11.589, -1.673, 10.646], [5.794, 3.346, 10.646], [7.243, -4.182, 10.646], [2.897, -3.345, 11.371], [8.692, 1.673, 11.371], [7.243, -0.836, 11.371], [4.346, -0.836, 11.371], [1.449, -0.836, 11.371], [7.243, 4.182, 11.371], [5.794, 1.673, 11.371], [2.897, 1.673, 11.371], [4.346, -5.854, 11.371], [10.14, -0.836, 11.371], [8.692, -3.345, 11.371], [5.794, -3.345, 11.371], [4.346, -4.183, 12.869], [10.143, 0.835, 12.862], [8.695, -1.669, 12.857], [5.796, -1.676, 12.865], [2.903, -1.674, 12.868], [8.691, 3.346, 12.86], [7.247, 0.838, 12.854], [4.345, 0.835, 12.863], [1.446, 0.836, 12.862], [11.589, -1.673, 12.866], [5.798, 3.347, 12.853], [7.244, -4.184, 12.861], [2.907, -3.344, 14.381], [8.7, 1.671, 14.355], [7.249, -0.836, 14.36], [4.354, -0.837, 14.385], [1.45, -0.838, 14.367], [7.246, 4.182, 14.374], [5.798, 1.675, 14.362], [2.896, 1.669, 14.368], [4.34, -5.858, 14.382], [10.146, -0.832, 14.374], [8.696, -3.34, 14.357], [5.793, -3.352, 14.384], [4.349, -4.19, 15.082], [10.156, 0.836, 15.075], [8.697, -1.662, 15.058], [5.801, -1.683, 15.068], [2.911, -1.68, 15.083], [8.69, 3.34, 15.061], [7.256, 0.841, 15.043], [4.353, 0.834, 15.084], [1.432, 0.838, 15.057], [11.591, -1.68, 15.084], [5.806, 3.346, 15.049], [7.238, -4.181, 15.056], [2.912, -3.36, 16.591], [8.712, 1.666, 16.548], [7.221, -0.807, 16.553], [4.376, -0.849, 16.6], [1.451, -0.84, 16.561], [11.597, -3.352, 16.588], [5.804, 1.689, 16.558], [7.215, -5.861, 16.561], [4.326, -5.847, 16.61], [10.165, -0.838, 16.582], [8.7, -3.337, 16.542], [5.794, -3.358, 16.604], [2.845, -5.009, 18.393], [8.571, 0.074, 18.529], [7.296, -2.565, 18.19], [4.446, -2.461, 18.391], [1.46, -2.479, 18.286], [7.249, 2.608, 18.599], [5.873, 0.066, 18.306], [2.908, 0.016, 18.122], [4.269, -7.633, 18.439], [10.009, -2.482, 18.283], [8.718, -5.071, 18.054], [5.828, -5.099, 18.314], [10.084, 0.844, 18.204], [7.256, 0.965, 18.063], [5.901, -1.639, 18.255], [2.945, -1.652, 18.214], [8.703, 3.308, 18.048], [10.11, -4.171, 18.232], [4.344, 0.831, 18.464], [5.749, -6.764, 18.182], [11.509, -1.709, 18.282], [8.643, -1.58, 18.07], [7.3, -4.253, 18.254], [4.358, -4.179, 18.313], [15.492, -2.083, 20.327], [18.007, -3.282, 20.227], [13.424, -4.239, 20.337], [16.021, -5.567, 20.052], [19.05, -6.155, 20.076], [17.433, -0.058, 20.313], [11.503, -6.414, 20.365], [14.279, -7.593, 20.364], [12.921, -0.955, 20.006], [12.424, -9.413, 20.314], [10.838, -3.175, 20.29], [15.05, -0.511, 22.548], [17.796, -1.727, 22.6], [13.135, -2.599, 22.582], [15.834, -3.807, 22.563], [18.591, -4.908, 22.587], [8.343, -3.537, 22.596], [11.124, -4.707, 22.616], [13.902, -5.871, 22.585], [16.679, -6.974, 22.563], [11.901, -7.903, 22.626], [14.723, -9.072, 22.632], [15.468, -2.194, 24.846], [18.234, -3.335, 24.846], [13.493, -4.247, 24.846], [16.258, -5.388, 24.846], [19.024, -6.528, 24.846], [17.443, -0.141, 24.846], [11.517, -6.3, 24.846], [14.283, -7.44, 24.846], [12.702, -1.054, 24.846], [12.307, -9.493, 24.846], [10.727, -3.107, 24.846], [15.073, -0.598, 27.176], [17.838, -1.738, 27.176], [13.098, -2.65, 27.176], [15.863, -3.791, 27.176], [18.629, -4.931, 27.176], [8.357, -3.563, 27.176], [11.122, -4.703, 27.176], [13.888, -5.844, 27.176], [16.653, -6.984, 27.176], [11.912, -7.897, 27.176], [14.678, -9.037, 27.176]]}, "notes_on_the_results": {"warnings": ["The ceramic's top, from which the height is taken, is at its highest B, and 0.35 Å above the bare face's. Of the atoms in its outer 1 Å, 7 of 24 B have risen by 0.12 to 0.35 Å and 5 of 24 B have sunk by 0.12 to 0.19 Å. The rest have kept their heights within 0.1 Å.", "By PET-MAD's energies of known phases, these two would react, by 0.40 eV an atom. This is their contact before any new phase has grown."]}, "run_times": ["search of a film's placings with PET-MAD (188 atoms): 226 s on 16 vCPUs (AMD EPYC).", "r²SCAN+rVV10 relaxation of a slab, 5 runs (44 to 188 atoms): 33 to 418 s each on 16 vCPUs (AMD EPYC, Intel Xeon)."]}